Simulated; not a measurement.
{"material": "amorphous Ga₈₅Si₁₅ oxide", "family": "amorphous oxide semiconductors", "design": {"base": "Ga", "second": "Si", "second_percent": 15, "third": null, "third_percent": 0, "fourth": null, "fourth_percent": 0}, "nominal_atomic_percent": {"Ga": 33.01, "O": 61.17, "Si": 5.83}, "method": "One cell of this glass, which learned potentials quenched from the melt and DFT then relaxed. One cell's values scatter about the glass's. Springs kept the hot anions from pairing. So fast a quench leaves more disorder than a real glass has, and the composition may really crystallise or unmix. VASP then calculated the cells in r²SCAN+rVV10 at one k-point, without spin. A cell counts as relaxed if no force is over 0.15 eV/Å. A learned potential proposes how the ions follow a strain or a field, and directions in which it slides are pinned. That can leave one cell's modulus a fifth too high. The moduli are Voigt's averages, an upper bound. Neighbours are counted within 1.32 times the cation's usual distance to its three nearest anions, and their means are over the cations. The mean bond length averages each kind of bond's median. The formation energy is from the elements' crystals and molecules, whose runs had their own cutoff and k-meshes, with no correction. The electrons' responses are plain r²SCAN's. The spectrum is of independent electrons on a finer mesh, with the empty bands raised by HSE06's shift. Tauc's line is fitted where α is 30,000 to 200,000 per cm, and no gap is given where it ends well below the cells' lowest transitions. The index is at 633 nm, from ε∞ in a finite field, with that spectrum's dispersion.", "check_against_measurements": {"summary": "Against measurements on dense films and bulk glasses of oxides and oxynitrides, this method's mean error, and its root-mean-square error in a change, were: density 1% low and 5% (45 cases); Young's modulus 18% low and 21% (29 cases); index 1% high and 3% (34 cases); dielectric constant κ 3% low and 37% (76 cases); Tauc gap 13% low and 23% (31 cases, and 1 with no value). Over amorphous materials of all sorts, they were 1% high and 2% for 50 bond lengths, and 1% high and 13% for 53 coordination numbers. No formation energy or thermal conductivity was compared.", "properties": {"density": {"bar": "met", "least_change_taken_as_resolved": "12%"}, "Young's modulus": {"bar": "missed, with an error in a change of 21% (23% among films), against a bar of 11% and 64% for predicting no change", "least_change_taken_as_resolved": "26%"}, "refractive index": {"bar": "missed, with an error in a change of 4.1% among films, against a bar of 3.5% and 19% for predicting no change", "least_change_taken_as_resolved": "7%"}, "dielectric constant κ": {"bar": "missed, with an error in a change of 37% (45% among films), against a bar of 15% and 90% for predicting no change", "least_change_taken_as_resolved": "57%"}, "mean bond length": {"bar": "missed, with an error in a change of 2.7% among films, against a bar of 2% and 22% for predicting no change", "least_change_taken_as_resolved": "4%"}, "mean coordination number": {"bar": "missed, with an error in a change of 13% (15% among films), against a bar of 10% and 69% for predicting no change", "least_change_taken_as_resolved": "17%"}}}, "atoms_in_the_cell": {"Ga": 34, "O": 63, "Si": 6}, "density_g_per_cm3": 4.741, "youngs_modulus_gpa": 105.054, "mean_coordination": 4.4, "mean_bond_length_angstrom": 1.855, "formation_energy_ev_per_atom": -2.15, "static_dielectric_constant": 9.469, "refractive_index": 1.819, "bulk_modulus_gpa": 87.019, "shear_modulus_gpa": 40.443, "electronic_dielectric_constant": 3.227, "hse06_gap_between_levels_at_gamma_ev": 3.806, "failures": [], "structure_from_the_learned_potential": {"cubic_cell_side_angstrom": 10.809, "positions_angstrom": {"Ga": [[10.457, 5.154, 3.281], [8.559, 9.117, 4.606], [4.228, 6.65, 4.592], [9.273, 0.727, 3.04], [5.047, 8.644, 9.553], [0.735, 7.774, 1.373], [7.547, 6.656, 3.626], [1.492, 10.306, 2.985], [10.62, 4.917, 0.287], [5.445, 3.524, 0.175], [1.344, 8.228, 4.902], [7.109, 9.316, 1.689], [5.044, 4.591, 2.975], [3.619, 0.941, 10.138], [5.085, 0.463, 7.72], [10.743, 9.075, 7.773], [2.011, 2.14, 6.412], [0.641, 1.887, 9.631], [1.83, 5.41, 6.253], [6.211, 6.537, 0.757], [1.211, 2.231, 1.589], [3.337, 6.037, 10.708], [6.237, 8.423, 6.203], [7.987, 4.005, 10.014], [9.665, 10.135, 10.445], [7.181, 1.021, 0.527], [4.32, 0.934, 2.205], [9.872, 6.548, 5.946], [3.832, 8.493, 1.8], [2.393, 3.671, 3.723], [4.841, 5.979, 7.785], [8.095, 3.435, 2.295], [4.009, 9.829, 4.776], [3.269, 3.526, 8.659]], "O": [[2.788, 2.168, 2.638], [4.734, 0.577, 4.019], [6.792, 8.375, 4.436], [8.652, 4.06, 8.375], [6.361, 1.683, 5.815], [0.299, 0.785, 2.453], [10.758, 8.217, 6.129], [5.998, 0.059, 1.688], [8.401, 9.904, 2.892], [8.523, 1.716, 1.617], [8.353, 2.142, 4.012], [0.621, 1.651, 5.403], [2.182, 3.745, 5.536], [6.866, 2.501, 10.285], [7.388, 7.425, 1.853], [6.843, 0.231, 8.304], [7.902, 9.324, 6.508], [3.316, 4.96, 7.507], [0.955, 8.513, 3.102], [6.56, 5.152, 10.453], [0.306, 5.66, 4.903], [3.358, 5.256, 3.535], [8.951, 1.445, 6.481], [4.231, 10.241, 9.206], [2.563, 7.55, 0.885], [5.055, 7.03, 6.289], [4.949, 9.842, 6.368], [0.683, 3.281, 0.122], [5.896, 5.878, 3.953], [4.297, 1.936, 8.691], [4.617, 5.862, 1.368], [6.218, 3.603, 1.951], [1.92, 1.076, 10.738], [9.858, 10.528, 4.764], [0.924, 8.026, 8.829], [0.249, 10.771, 7.273], [8.601, 4.956, 3.28], [2.557, 6.993, 5.522], [6.212, 4.831, 7.727], [9.936, 0.996, 9.823], [0.15, 6.07, 1.725], [10.07, 6.099, 9.803], [0.704, 3.66, 2.877], [0.47, 5.809, 7.445], [8.313, 6.238, 6.796], [4.154, 8.305, 3.641], [8.955, 4.196, 0.734], [2.167, 9.97, 4.79], [4.359, 6.946, 9.319], [9.134, 7.352, 4.327], [3.88, 4.218, 10.239], [4.715, 3.181, 4.256], [1.72, 5.673, 9.874], [10.753, 9.18, 0.646], [5.363, 8.403, 0.602], [1.674, 2.592, 8.202], [3.132, 10.246, 2.002], [3.789, 1.5, 6.219], [6.52, 8.467, 8.423], [7.866, 3.839, 5.91], [9.122, 9.334, 8.747], [7.857, 10.119, 0.124], [4.562, 1.838, 0.622]], "Si": [[10.32, 0.675, 6.024], [0.601, 6.441, 8.964], [7.749, 4.779, 7.242], [7.644, 9.661, 8.103], [7.899, 2.281, 5.574], [4.919, 1.852, 5.068]]}}, "structure_relaxed_by_dft": {"cubic_cell_side_angstrom": 10.75, "positions_angstrom": {"Ga": [[10.369, 5.131, 3.28], [8.544, 9.055, 4.586], [4.192, 6.595, 4.578], [9.228, 0.713, 3.006], [5.036, 8.6, 9.494], [0.719, 7.756, 1.379], [7.508, 6.601, 3.62], [1.5, 10.28, 2.976], [10.555, 4.933, 0.276], [5.404, 3.476, 0.136], [1.34, 8.21, 4.893], [7.071, 9.243, 1.679], [4.995, 4.557, 2.944], [3.531, 0.901, 10.063], [5.056, 0.47, 7.672], [0.014, 9.081, 7.748], [2.019, 2.092, 6.371], [0.554, 1.892, 9.54], [1.791, 5.368, 6.234], [6.189, 6.494, 0.737], [1.192, 2.218, 1.542], [3.299, 6.005, 10.672], [6.242, 8.331, 6.196], [7.951, 3.981, 9.938], [9.612, 10.093, 10.39], [7.146, 0.991, 0.453], [4.321, 0.925, 2.181], [9.811, 6.517, 5.965], [3.821, 8.436, 1.798], [2.336, 3.638, 3.7], [4.81, 5.916, 7.766], [8.037, 3.39, 2.276], [4.02, 9.768, 4.771], [3.187, 3.514, 8.636]], "O": [[2.777, 2.147, 2.614], [4.752, 0.562, 3.994], [6.771, 8.309, 4.411], [8.66, 4.079, 8.31], [6.356, 1.659, 5.815], [0.292, 0.792, 2.431], [10.691, 8.205, 6.118], [5.986, 0.066, 1.673], [8.385, 9.82, 2.862], [8.477, 1.684, 1.569], [8.312, 2.115, 3.985], [0.637, 1.669, 5.304], [2.224, 3.711, 5.524], [6.829, 2.475, 10.156], [7.378, 7.353, 1.842], [6.808, 0.23, 8.301], [7.883, 9.305, 6.467], [3.249, 4.956, 7.499], [0.947, 8.486, 3.101], [6.508, 5.118, 10.354], [0.28, 5.566, 4.926], [3.299, 5.223, 3.503], [8.942, 1.447, 6.463], [4.173, 10.163, 9.128], [2.539, 7.511, 0.88], [5.03, 6.961, 6.274], [4.95, 9.757, 6.361], [0.658, 3.283, 0.082], [5.855, 5.822, 3.948], [4.236, 1.935, 8.642], [4.593, 5.842, 1.382], [6.164, 3.55, 1.915], [1.824, 1.045, 10.654], [9.842, 10.462, 4.742], [1.014, 8.023, 8.795], [0.348, 0.033, 7.237], [8.518, 4.911, 3.272], [2.53, 6.953, 5.509], [6.158, 4.727, 7.692], [9.77, 1.026, 9.736], [0.138, 6.056, 1.738], [9.981, 6.2, 9.791], [0.661, 3.63, 2.839], [0.418, 5.809, 7.435], [8.189, 6.252, 6.755], [4.147, 8.251, 3.63], [8.898, 4.185, 0.732], [2.174, 9.951, 4.785], [4.332, 6.903, 9.29], [9.126, 7.286, 4.305], [3.815, 4.192, 10.216], [4.728, 3.168, 4.246], [1.662, 5.634, 9.852], [0.009, 9.205, 0.643], [5.357, 8.362, 0.607], [1.61, 2.591, 8.135], [3.123, 10.191, 1.974], [3.796, 1.443, 6.186], [6.526, 8.397, 8.385], [7.849, 3.831, 5.865], [9.124, 9.285, 8.685], [7.799, 10.003, 0.084], [4.511, 1.805, 0.577]], "Si": [[10.307, 0.693, 5.975], [0.585, 6.462, 8.941], [7.695, 4.76, 7.198], [7.632, 9.614, 8.067], [7.88, 2.267, 5.552], [4.925, 1.833, 5.043]]}}, "run_times": ["melt and quench on the learned potential PET-MAD-S 1.6 (with VASP's single points, to correct its pressure), 6 runs (103 atoms): 2,880 to 6,030 s each on 16 vCPUs (AMD EPYC).", "r²SCAN+rVV10 relaxation in VASP, 6 runs (103 atoms): 545 to 1,643 s each on 16 vCPUs (AMD EPYC, Intel Xeon).", "r²SCAN response to a field in VASP, 4 runs (103 atoms): 1,104 to 2,531 s each on 16 vCPUs (AMD EPYC, Intel Xeon).", "r²SCAN+rVV10 force constants in VASP, 4 runs (103 atoms): 1,294 to 1,974 s each on 16 vCPUs (AMD EPYC, Intel Xeon).", "r²SCAN+rVV10 elastic constants in VASP, 5 runs (103 atoms): 1,675 to 3,110 s each on 16 vCPUs (AMD EPYC, Intel Xeon).", "HSE06 levels in VASP, 4 runs (103 atoms): 239 to 501 s each on 16 vCPUs (AMD EPYC, Intel Xeon).", "r²SCAN optical spectrum in VASP, 4 runs (103 atoms): 1,172 to 3,332 s each on 16 vCPUs (AMD EPYC, Intel Xeon).", "r²SCAN+rVV10 elastic constants in VASP, with no result: 2,292 s on 16 vCPUs (Intel Xeon)."]}